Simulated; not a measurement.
{"step": "cyclo[CH2CH2CH2CH2CH]* → cyclo[CH2CH2CH2CHCH]* + H*", "face": "Cu(111)", "about": "Part of a network of reactions for the thermal atomic layer deposition of Cu on itself. The slab was cut from the crystal at rev-vdW-DF2's lattice (a = 3.608 Å), and is 6.2 Å thick, with its lowest 50% of atoms held. In rev-vdW-DF2's tests of this slab with Cl, CO and an adatom, a finer k-mesh than the energies' moved an energy of adsorption by up to 0.02 eV (1.4%), a wider cell (where the site was the same) by 0.03 eV (2.2%), and more held layers by 0.04 eV (3.0%), where the percentages are of those energies' mean size.", "method": "Plane-wave PAW DFT in our DFT code. rev-vdW-DF2 made the structures and vibrations, from starts that learned potentials proposed, and r²SCAN+rVV10, optB88-vdW and RPBE are single points on those structures. optB88-vdW is close kin to rev-vdW-DF2, so their agreement shows little, and RPBE has no dispersion, so it binds large fragments too weakly. A star marks what is adsorbed. Each fragment is alone in its cell on a clean face, where a film that grows is crowded and rough. Energies are electronic, with no zero-point energy unless they say so. The slab is Cu64, with its lowest 32 atoms held, in a cell of 0.90 nm² by 25 Å, with a dipole correction. Its k-mesh is 2×2 shifted for structures and 4×4 shifted for energies, which are extrapolated from a Gaussian smearing of 0.2 eV. Each energy had a search for lower electronic states. rev-vdW-DF2's also tested for a magnet, and the other methods have spin only where it found one. Wavenumbers are with the slab held still, so by the reduced mass the stretch of a bond to one of its atoms is too low, by up to about half where that atom is much the lighter. Reactants and products are each at their lowest found, and apart, from runs that aren't among those timed here. Atoms count as bonded within 1.22 times the sum of their covalent radii plus 0.1 Å, and hollows of different stacking aren't told apart.", "search": "The learned potential PET-MAD began 18 scans and 40 guesses with the bonds half made, and refined the lowest, which it also tried at 24 other places. Another learned potential climbed from 32 copies of the lowest tops. DFT tried 2 of the lowest paths, and a lower one may exist. Moves between sites and conformers are taken to be faster than the step. One calculator jumped between all these structures, which is the likely cause of any warning on its trajectory's energy.", "known_errors": ["Against 15 barriers of small molecules on Ru, Rh, Ir and NiAl, derived from measurements (three are those of functionals that match molecular beams, one of them RPBE), the mean absolute error was 0.41 eV (46% of the mean size) in rev-vdW-DF2, 0.50 (55%) in r²SCAN+rVV10, 0.35 (39%) in optB88-vdW and 0.16 (18%) in RPBE. On average rev-vdW-DF2 put the 7 from the gas 0.56 eV (77%) too low, the 5 splittings on the surface 0.29 eV (31%) too low and the 3 recombinations 0.28 eV (22%) too high. In rev-vdW-DF2, 29 differences between them of over 0.2 eV (0.87 on average) were 58% off, and 86% had the right sign. So rev-vdW-DF2 missed our pass mark (0.2 eV and 25%, with differences under 50% off and 85% right in sign). RPBE met it. Trends between faces are barely tested. No measured case had a halogen, a precursor or a large ligand, or was on Mo or a silicide.", "A random 162 steps were searched again on PET-MAD alone, about three times as hard and from another seed. In rev-vdW-DF2 its top was over 0.1 eV lower (about 14% of a typical barrier) in 24, and that much higher in 11. Only 10 of the lower ones were converged saddles that lead to the products, and those were at most 0.5 eV lower.", "As a test of the program alone, VASP made r²SCAN+rVV10 single points on the same structures for 1099 steps of smaller fragments without spin. Its barriers differed from our DFT code's by a mean 0.004 eV (0.6% of their mean size), and by at most 0.03."], "outcome": "The top is a saddle that was converged on DFT's forces, with a negative curvature along its mode. DFT relaxations from its two sides gave the structures before and after it. Those could stop at 0.05 eV/Å, so either may be a shelf and no true minimum.", "top_above_the_reactants_eV": {"rev-vdW-DF2": 0.55, "r²SCAN+rVV10": 0.46, "optB88-vdW": 0.65, "RPBE": 0.68, "range": "0.22 eV, 38% of their mean size (0.19 eV without RPBE)"}, "reaction_energy_eV": {"rev-vdW-DF2": -0.15, "r²SCAN+rVV10": -0.26, "optB88-vdW": -0.11, "RPBE": -0.11, "range": "0.15 eV, 95% of their mean size (0.15 eV without RPBE)", "signs": "agree"}, "rates": {"about": "By transition-state theory, at kT/h over the highest in free energy of the top and the two sides, with no tunnelling, diffusion or count of equivalent paths. Where two fragments meet, a constant is per site, and is to be multiplied by both coverages. The adsorbate's atoms vibrate harmonically on a rigid slab, with imaginary modes and those under 50 cm⁻¹ raised to that, which understates the entropy of what is loosely bound.", "°C": [200, 300, 400], "forward": {"rev-vdW-DF2_zero_point_change_to_the_top_eV": -0.15, "rev-vdW-DF2_prefactor_over_the_top_at_300_°C_per_s": "5.0e+12", "log10_rate_constant_per_s": {"rev-vdW-DF2": [8.4, 9.2, 9.8], "r²SCAN+rVV10": [9.4, 10.0, 10.5], "optB88-vdW": [7.4, 8.4, 9.1], "RPBE": [7.1, 8.1, 8.9], "range": [2.3, 1.9, 1.6], "range_without_RPBE": [2.0, 1.6, 1.4]}}, "backward": {"rev-vdW-DF2_zero_point_change_to_the_top_eV": -0.03, "rev-vdW-DF2_prefactor_over_the_top_at_300_°C_per_s": "2.8e+12", "log10_rate_constant_per_s": {"rev-vdW-DF2": [5.3, 6.6, 7.5], "r²SCAN+rVV10": [5.1, 6.4, 7.3], "optB88-vdW": [4.7, 6.1, 7.0], "RPBE": [4.5, 5.9, 6.9], "range": [0.8, 0.7, 0.6], "range_without_RPBE": [0.6, 0.5, 0.5]}}}, "in_rev-vdW-DF2": {"apart": {"cyclo[CH2CH2CH2CH2CH]*": "C to 1 Cu", "cyclo[CH2CH2CH2CHCH]*": "no bond to the slab", "H*": "H to 3 Cu"}, "along_the_path": {"before": {"eV_against_the_top_on_the_structures_mesh": -0.4, "parting_C3–H4_Å": 1.11, "bonded": "C to 1 Cu"}, "top": {"eV_against_the_top_on_the_structures_mesh": 0.0, "parting_C3–H4_Å": 1.5, "bonded": "C to 1 Cu (×2); H to 1 Cu"}, "after": {"eV_against_the_top_on_the_structures_mesh": -0.56, "parting_C3–H4_Å": 2.85, "bonded": "H to 3 Cu"}}, "at_the_top": {"bonds_to_the_slab_Å": {"C1–Cu(s)": [2.16], "C3–Cu(s)": [2.27], "H4–Cu(s)": [1.74]}, "own_bonds_Å": {"C1–C3": 1.45, "C3–C6": 1.53, "C6–C9": 1.53, "C1–C12": 1.53, "C9–C12": 1.53}, "bader_charge_e": -0.19, "bader_charges_e": {"C1": -0.16, "C3": -0.09, "C6": 0.05, "C9": 0.03, "C12": 0.04}, "work_function_eV": {"clean": 5.02, "with_it": 4.0}, "d_band_centre_of_the_bonded_atoms_when_clean_eV": -2.44, "largest_move_of_a_slab_atom_Å": 0.25, "wavenumbers_cm-1": "967i 49 55 72 134 191 223 294 395 554 627 728 818 826 848 893 915 925 996 1008 1060 1086 1113 1152 1194 1219 1246 1260 1273 1298 1328 1414 1418 1431 2814 2887 2918 2922 2978 3001 3014 3034", "structure_Å": "C1 0.00 0.00 2.23; H2 -0.03 1.09 2.30; C3 -1.24 -0.73 2.43; H4 -1.81 -1.41 1.21; H5 -2.16 -0.15 2.59; C6 -0.95 -1.94 3.31; H7 -1.56 -2.83 3.05; H8 -1.20 -1.65 4.34; C9 0.56 -2.16 3.15; H10 1.01 -2.69 4.00; H11 0.75 -2.77 2.25; C12 1.12 -0.74 2.95; H13 1.28 -0.25 3.93; H14 2.10 -0.74 2.44; Cu(s) -0.59 -0.64 0.25"}}, "run_times": ["a search for a fragment's poses with the learned potential PET-MAD (78 atoms): 618 s on 16 vCPUs (Intel Xeon).", "a search for a step's saddles with the learned potential PET-MAD (78 atoms): 561 s on 16 vCPUs (Intel Xeon).", "rev-vdW-DF2 search for a saddle and its ends in our DFT code, with the learned potential PET-MAD choosing the steps (78 atoms): 500 s on 16 vCPUs (AMD EPYC).", "rev-vdW-DF2 relaxation of a slab in our DFT code (64 atoms): 33 s on 16 vCPUs (AMD EPYC).", "rev-vdW-DF2 single point on a slab in our DFT code, with a search for lower electronic states, 3 runs (64 to 78 atoms): 22 to 805 s each on 16 vCPUs (AMD EPYC, Intel Xeon).", "r²SCAN+rVV10 single point on a slab in our DFT code, with a search for lower electronic states, 2 runs (64 to 78 atoms): 210 to 236 s each on 16 vCPUs (AMD EPYC).", "optB88-vdW single point on a slab in our DFT code, with a search for lower electronic states, 2 runs (64 to 78 atoms): 68 to 73 s each on 16 vCPUs (AMD EPYC, Intel Xeon).", "RPBE single point on a slab in our DFT code, with a search for lower electronic states, 2 runs (64 to 78 atoms): 50 to 186 s each on 16 vCPUs (AMD EPYC, Intel Xeon).", "searches for saddles and their ends with a learned potential, and not DFT (78 atoms): 25 s on one shared H100.", "rev-vdW-DF2 force constants of an adsorbate by finite differences in our DFT code, 3 runs (78 atoms): 399 to 2,212 s each on 16 vCPUs (AMD EPYC, Intel Xeon)."]}